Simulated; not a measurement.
{"formula": "CsZnAlF6", "space_group": "Imma", "property": "spin–orbit splittings at the band edges", "method": {"name": "r²SCAN with spin–orbit coupling", "program": "dft", "known_error": "In our tests on 11 semiconductors with no atom heavier than tellurium, r²SCAN's split-off energies were typically 5% under the measured ones (in Carrier and Wei, arXiv:cond-mat/0403409), while its gaps are usually too narrow, and its spin splittings have had only one test against measurement (Sakano et al., arXiv:1205.3005)."}, "notes": ["The bands, and so the gap, were made self-consistent with spin–orbit coupling, with no atom moved.", "The crystal has an inversion, which with time reversal keeps every level twofold, so no band's spins are split.", "The remaining notes are on the crystal's structure and ground state.", "The gap of a halide in r²SCAN is typically 25 to 35% too narrow, by our tests."], "values": {"r²SCAN_gap_without_the_coupling_eV": 5.87, "r²SCAN_gap_with_the_coupling_eV": 5.86, "valence_top_at": "Γ", "conduction_bottom_at": "Γ", "valence_spin_splitting_meV": 0, "valence_spin_splitting_coefficient_α_eV_Å": 0, "conduction_spin_splitting_meV": 0, "conduction_spin_splitting_coefficient_α_eV_Å": 0}, "structure": {"cell": {"a": 7.079, "b": 7.234, "c": 10.142}, "sites": [["Cs", "4e", 0, 0.25, 0.6202], ["Zn", "4a", 0, 0, 0], ["Al", "4c", 0.25, 0.25, 0.25], ["F", "4e", 0, 0.25, 0.2955], ["F", "4e", 0, 0.25, 0.9201], ["F", "16j", 0.2102, 0.0738, 0.1287]], "relaxed_in": "r²SCAN", "starting_structure": "a calculated one from the Alexandria database"}, "ground_state": {"method": "r²SCAN", "program": "dft", "energy_above_hull_meV_per_atom": 0, "magnetic_order": "none"}, "notes_on_the_results": {"notes": ["Without the coupling, neither edge is a threefold level that lies clear of the other bands, so no split-off energy is given."]}, "run_times": {"this_property": ["r²SCAN+SOC single point with band energies (18 atoms, 48 k-points, with a search for the band edges over many further k-points): 18 s on 16 vCPUs (AMD EPYC)."]}}